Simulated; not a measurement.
{"defect": "a vacancy of Ga", "place": "1.0 Å into the Al₀.₂₅Ga₀.₇₅N from interface 2, the N face, (000-1), of GaN against Al₀.₂₅Ga₀.₇₅N", "stack": "Al₀.₂₅Ga₀.₇₅N on GaN(0001)", "series": ["the Ga vacancy in a stack of Al₀.₂₅Ga₀.₇₅N on GaN(0001), by its depth at interface 2, the N face, (000-1), of GaN against Al₀.₂₅Ga₀.₇₅N"], "model": "The clean cell has 320 atoms and is 12.7 × 11.0 Å in the plane. It repeats 13 Å of GaN and 13 Å of Al₀.₂₅Ga₀.₇₅N, with no vacuum. The cell is a coherent (0001) superlattice of 13 Å of GaN and 13 Å of Al₀.₂₅Ga₀.₇₅N, with GaN's r²SCAN lattice constant in the plane (a = 3.184 Å). The Al₀.₂₅Ga₀.₇₅N is stretched by 0.7%. An alloy is ordered, so that each site's four neighbours have their sublattice's mean composition, and its band edges differ somewhat from a random one's. The stack has no carriers to screen its interfaces' polarisation charges, so each layer has a field, and there is no electron gas. It was built from the ideal lattices, and r²SCAN relaxed its atoms and its period.", "method": "Plane-wave PAW DFT in our DFT code, with waves that fade out about a cutoff of 510 eV and end at 561, the one k-point (¼, ¼, ¼) and 0.01 eV of Gaussian smearing. The meta-GGA r²SCAN and the screened hybrid HSE06 each relaxed all the atoms, at a fixed lattice. The learned potential PET-MAD, which knows no charge, relaxed 86 starts near this site and proposed 30 forms. Rough neutral single points, and then the relaxed states' orbitals, suggested which charges could be stable with the Fermi level between about -0.2 and 3.5 eV on HSE06's scale below. No charge past ±4 was tried, nor past ±2 in a cell that differs from the clean one only by an O atom or an added H. r²SCAN relaxed the likeliest forms, and some that were built by rule, with the charge +4, +3, +2, +1, 0, −1, −2 or −3. In each charge that it held, it also relaxed any new form among the lowest two that another learned potential found from those forms and 32 or more distortions. That search had two rounds, whose starts and forms are counted together, repeats included. The second had more and other distortions, and handed up to twice as many forms to r²SCAN. HSE06 relaxed the lowest of them and further starts, with the charge +4, +3, +2, +1, 0, −1, −2 or −3. Each charge's lowest state was then solved again, in every functional, with a free spin and a search for lower electronic states. A charge counts only if it stays at the defect. Its periodic images are removed by this study's own solution of Komsa and Pasquarello's model, with a Gaussian charge and a fitted dipole between layers of calculated permittivity, lined up at the far atoms. As a check, HSE06 relaxed each state again in a cell of twice the area, without that search. A layer's band edges are calculated apart, in the same functional on a k-mesh, and lined up by the potential at its inner atoms. They are the bulk material's, and lack a thin layer's confinement, though a monolayer's are those of the lone sheet. A crystal's have r²SCAN's shift from spin–orbit coupling, which nothing else has, and a glass's lie in the tails of its bands. No energy has vibrations or temperature.", "known_errors": "Against 10 measured levels of dangling bonds at Si and SiC under SiO₂, HSE06 was 0.58 eV off on average (28% of the gap). That failed our check, as it did no better between like cases than predicting no change. On Si its +1/0 levels were on average 0.31 eV too low (28%), and its 0/−1 levels 0.13 eV too high (12%). On SiC those of a C adatom over a second-layer C, which may not be the measured centre, were 2.01 eV too high (62%). Against 46 measured levels of main-group defects in bulk crystals, placed in the middle of such stacks' channels, HSE06 gave a value for 43, and was 0.13 eV off on average (7% of the gap). That missed our marks, but beat predicting no change between like cases. Against 24 measured levels of transition metals placed likewise, HSE06 was 0.18 eV off on average (13% of the gap). That passed our check. Against 7 measured valence offsets of heterojunctions, HSE06 was 0.12 eV off on average (23% of their size). That missed our marks, but beat predicting no change between like cases. HSE06's isotropic hyperfine couplings were a median of 22% from 9 measured ones. That missed our marks, but beat predicting no change between like cases. A 4×4 k-mesh moved r²SCAN's formation energies of seven defects by up to 0.03 eV (about 1%) in a stack on Si that is 12 Å wide, and a Si vacancy's by 0.18 eV (about 5%) in one of 11 Å. The search for forms had one round unless the method says two, and it can miss a lower one, above all in a glass. After one round, a harder search put some charge over 0.1 eV lower in r²SCAN in 18 of 70 random defects, by 0.55 eV on average (19% of those formation energies) and up to 1.3. After two, a third round did so in 8 of 50 others, by 0.47 eV on average (23% of those formation energies) and up to 1.0. A state with fewer than two unpaired electrons had our DFT code's light search for lower electronic states, and its standard one lowered none of 180 such states. In 139 defects, VASP's r²SCAN levels on the same structures differed by 0.02 eV on average (0.8% of the first layer's HSE06 gap).", "notes": ["In HSE06's charge +4, +3 and +2 a neighbouring N has moved into the vacant site and left its own, which makes another defect. So a level between such a charge and another joins two different defects.", "A cell of twice the area moves HSE06's energy of charge +3 by +0.15 eV, so the values aren't converged to better than that.", "HSE06's charge +1 has opposed spins, and is a broken-symmetry state."], "conventions": "Edges, levels and orbitals count from each functional's own valence edge of GaN, where that layer comes nearest to the defect. A formation energy has the Fermi level there, and exchanges atoms with α-Ga. A solid element has its r²SCAN structure, a dense k-mesh, and no spin unless it's Cr, Mn, Fe, Co or Ni. A hybrid's energy for a metal is a doubtful zero, as the program often warned there of an unstable state, and its search lowered Co and Ni by 0.1 to 0.3 eV an atom. Atoms keep their numbers in the clean stack. The near atoms' places count from the defect's centre, with z across the layers. Each is at its periodic image nearest that, so a bond may cross the cell's edge. An IAO charge is an atom's charge in our DFT code's intrinsic atomic orbitals. A distortion includes any shift of whole layers against each other, which so small a cell can exaggerate.", "the_site_in_the_clean_stack_in_HSE06": {"atoms": [{"atom": "Ga309", "bonds_angstrom": ["N 1.950", "N 1.953", "N 1.955", "N 1.956"], "bond_angles_degrees": [107.9, 107.9, 109.3, 109.3, 110.0, 112.5], "iao_charge": 0.85}], "distances_between_its_neighbours_angstrom": [3.16, 3.16, 3.18, 3.18, 3.2, 3.25]}, "band_edges_eV": {"HSE06": {"GaN": {"valence": 0.0, "conduction": 3.21}, "Al₀.₂₅Ga₀.₇₅N": {"valence": -0.22, "conduction": 3.49}}, "HISS": {"GaN": {"valence": 0.0, "conduction": 4.06}, "Al₀.₂₅Ga₀.₇₅N": {"valence": -0.25, "conduction": 4.35}}, "TASK": {"GaN": {"valence": 0.0, "conduction": 3.11}, "Al₀.₂₅Ga₀.₇₅N": {"valence": -0.23, "conduction": 3.45}}, "r²SCAN": {"GaN": {"valence": 0.0, "conduction": 2.36}, "Al₀.₂₅Ga₀.₇₅N": {"valence": -0.21, "conduction": 2.68}}, "G₀W₀ from HSE06, in the bulk crystal, on HSE06's scale, with no like correction to the defect's levels": {"known_error": "G₀W₀'s edges aren't shown to be better than the hybrids'. It has no vertex terms or vibrations, its gap of Si is 1.41 eV, or 26% over the 1.12 measured at room temperature, and a start from r²SCAN made seven crystals' gaps 6 to 15% narrower.", "GaN": {"valence": -0.8, "conduction": 3.11}, "Al₀.₂₅Ga₀.₇₅N": {"valence": -1.05, "conduction": 3.43}}}, "lowest held charges as the Fermi level rises through the gap of GaN": {"HSE06": ["+4", "+3", "0", "−1", "−2", "−3"], "HISS": ["+4", "+3", "+1", "0", "−1", "−2", "−3"], "TASK": ["+3", "0", "−1", "−2", "−3"], "r²SCAN": ["+3", "0", "−1", "−2", "−3"]}, "charge_transition_levels": [{"charges": "+4/+3", "eV": {"HSE06": 0.02, "HISS": 0.45, "TASK": -0.52, "r²SCAN": -0.48}, "against GaN": {"in the gap": ["HSE06", "HISS"], "under the valence edge": ["TASK", "r²SCAN"]}, "in_HSE06": {"both_charges_can_be_the_lowest": true, "mass_weighted_distortion_angstrom_root_u": 2.0, "from the edges of GaN, eV": {"over_valence": 0.02, "under_conduction": 3.19}, "from the edges of Al₀.₂₅Ga₀.₇₅N, eV": {"over_valence": 0.24, "under_conduction": 3.47}, "at the fixed atoms of charge +4": {"vertical_level_eV": 0.74, "relaxation_energy_eV": 0.72}, "eV in a cell of twice the area": 0.04}}, {"charges": "+3/+2", "eV": {"HSE06": 1.01, "HISS": 1.33, "TASK": 0.5, "r²SCAN": 0.41}, "against GaN": {"in the gap": ["HSE06", "HISS", "TASK", "r²SCAN"]}, "in_HSE06": {"both_charges_can_be_the_lowest": false, "mass_weighted_distortion_angstrom_root_u": 4.3, "note": "The two charges differ in their bonds, so the distortion and any relaxation energy include that rebonding, which may have a barrier.", "from the edges of GaN, eV": {"over_valence": 1.01, "under_conduction": 2.2}, "from the edges of Al₀.₂₅Ga₀.₇₅N, eV": {"over_valence": 1.23, "under_conduction": 2.49}, "at the fixed atoms of charge +3": {"vertical_level_eV": 2.1, "relaxation_energy_eV": 1.09}, "at the fixed atoms of charge +2": {"vertical_level_eV": -0.11, "relaxation_energy_eV": 1.12}, "eV in a cell of twice the area": 0.98}}, {"charges": "+3/0", "eV": {"HSE06": 0.76, "HISS": 1.01, "TASK": 0.03, "r²SCAN": 0.02}, "against GaN": {"in the gap": ["HSE06", "HISS", "TASK", "r²SCAN"]}, "in_HSE06": {"both_charges_can_be_the_lowest": true, "mass_weighted_distortion_angstrom_root_u": 11.5, "note": "The two charges differ in their bonds, so the distortion and any relaxation energy include that rebonding, which may have a barrier.", "from the edges of GaN, eV": {"over_valence": 0.76, "under_conduction": 2.45}, "from the edges of Al₀.₂₅Ga₀.₇₅N, eV": {"over_valence": 0.98, "under_conduction": 2.73}, "eV in a cell of twice the area": 0.71}}, {"charges": "+2/+1", "eV": {"HSE06": 0.61, "HISS": 0.3, "TASK": -0.39, "r²SCAN": -0.36}, "against GaN": {"in the gap": ["HSE06", "HISS"], "under the valence edge": ["TASK", "r²SCAN"]}, "in_HSE06": {"both_charges_can_be_the_lowest": false, "mass_weighted_distortion_angstrom_root_u": 10.9, "note": "The two charges differ in their bonds, so the distortion and any relaxation energy include that rebonding, which may have a barrier.", "from the edges of GaN, eV": {"over_valence": 0.61, "under_conduction": 2.6}, "from the edges of Al₀.₂₅Ga₀.₇₅N, eV": {"over_valence": 0.83, "under_conduction": 2.89}, "at the fixed atoms of charge +2": {"vertical_level_eV": 2.67, "relaxation_energy_eV": 2.06}, "eV in a cell of twice the area": 0.48}}, {"charges": "+1/0", "eV": {"HSE06": 0.67, "HISS": 1.39, "TASK": -0.01, "r²SCAN": -0.01}, "against GaN": {"in the gap": ["HSE06", "HISS"], "under the valence edge": ["TASK", "r²SCAN"]}, "in_HSE06": {"both_charges_can_be_the_lowest": false, "mass_weighted_distortion_angstrom_root_u": 1.5, "from the edges of GaN, eV": {"over_valence": 0.67, "under_conduction": 2.54}, "from the edges of Al₀.₂₅Ga₀.₇₅N, eV": {"over_valence": 0.89, "under_conduction": 2.83}, "at the fixed atoms of charge +1": {"vertical_level_eV": 1.03, "relaxation_energy_eV": 0.36}, "at the fixed atoms of charge 0": {"vertical_level_eV": 0.31, "relaxation_energy_eV": 0.35}, "eV in a cell of twice the area": 0.67}}, {"charges": "0/−1", "eV": {"HSE06": 1.36, "HISS": 1.59, "TASK": 0.85, "r²SCAN": 0.91}, "against GaN": {"in the gap": ["HSE06", "HISS", "TASK", "r²SCAN"]}, "in_HSE06": {"both_charges_can_be_the_lowest": true, "mass_weighted_distortion_angstrom_root_u": 1.7, "from the edges of GaN, eV": {"over_valence": 1.36, "under_conduction": 1.86}, "from the edges of Al₀.₂₅Ga₀.₇₅N, eV": {"over_valence": 1.57, "under_conduction": 2.14}, "at the fixed atoms of charge 0": {"vertical_level_eV": 1.95, "relaxation_energy_eV": 0.6}, "at the fixed atoms of charge −1": {"vertical_level_eV": 0.87, "relaxation_energy_eV": 0.49}, "eV in a cell of twice the area": 1.38}}, {"charges": "−1/−2", "eV": {"HSE06": 1.75, "HISS": 2.19, "TASK": 1.23, "r²SCAN": 1.28}, "against GaN": {"in the gap": ["HSE06", "HISS", "TASK", "r²SCAN"]}, "in_HSE06": {"both_charges_can_be_the_lowest": true, "mass_weighted_distortion_angstrom_root_u": 1.6, "from the edges of GaN, eV": {"over_valence": 1.75, "under_conduction": 1.46}, "from the edges of Al₀.₂₅Ga₀.₇₅N, eV": {"over_valence": 1.97, "under_conduction": 1.74}, "at the fixed atoms of charge −1": {"vertical_level_eV": 2.39, "relaxation_energy_eV": 0.64}, "at the fixed atoms of charge −2": {"vertical_level_eV": 1.22, "relaxation_energy_eV": 0.53}, "eV in a cell of twice the area": 1.76}}, {"charges": "−2/−3", "eV": {"HSE06": 2.14, "HISS": 2.61, "TASK": 1.63, "r²SCAN": 1.66}, "against GaN": {"in the gap": ["HSE06", "HISS", "TASK", "r²SCAN"]}, "in_HSE06": {"both_charges_can_be_the_lowest": true, "mass_weighted_distortion_angstrom_root_u": 1.7, "from the edges of GaN, eV": {"over_valence": 2.14, "under_conduction": 1.07}, "from the edges of Al₀.₂₅Ga₀.₇₅N, eV": {"over_valence": 2.36, "under_conduction": 1.36}, "at the fixed atoms of charge −2": {"vertical_level_eV": 2.87, "relaxation_energy_eV": 0.74}, "at the fixed atoms of charge −3": {"vertical_level_eV": 1.59, "relaxation_energy_eV": 0.55}, "eV in a cell of twice the area": 2.13}}], "U = E(q+1) + E(q−1) − 2E(q), in eV, by q": {"+3": {"HSE06": 0.98, "HISS": 0.88, "TASK": 1.02, "r²SCAN": 0.89}, "+2": {"HSE06": -0.4, "HISS": -1.03, "TASK": -0.89, "r²SCAN": -0.77}, "+1": {"HSE06": 0.06, "HISS": 1.09, "TASK": 0.38, "r²SCAN": 0.35}, "0": {"HSE06": 0.69, "HISS": 0.2, "TASK": 0.86, "r²SCAN": 0.92}, "−1": {"HSE06": 0.4, "HISS": 0.6, "TASK": 0.38, "r²SCAN": 0.37}, "−2": {"HSE06": 0.39, "HISS": 0.41, "TASK": 0.41, "r²SCAN": 0.39}}, "charge_states": [{"charge": "+4", "formation_energy_eV": {"HSE06": 5.56, "HISS": 4.67, "r²SCAN": 7.89}, "in_HSE06": {"net_spin_moment_mu_B": 1, "atoms": [{"atom": "N289", "bonds_angstrom": {"N5": 1.256, "N297": 1.401}, "bond_angles_degrees": [120.0], "iao_charge": 0.07, "iao_charge_in_the_clean_stack": -0.91}, {"atom": "N5", "bonds_angstrom": {"N289": 1.256, "Ga25": 2.032, "Ga17": 2.149}, "bond_angles_degrees": [108.1, 118.3, 119.1], "iao_charge": -0.35, "iao_charge_in_the_clean_stack": -0.86}, {"atom": "N297", "bonds_angstrom": {"N289": 1.401, "Al305": 1.997, "Ga318": 2.072, "Ga281": 2.134}, "bond_angles_degrees": [100.2, 101.1, 103.9, 108.8, 118.6, 122.5], "iao_charge": -0.56, "iao_charge_in_the_clean_stack": -0.91}, {"atom": "N304", "bonds_angstrom": {"Al308": 1.88, "Ga315": 1.937, "Ga288": 1.954}, "bond_angles_degrees": [113.3, 115.3, 119.2], "iao_charge": -0.63, "iao_charge_in_the_clean_stack": -0.91}, {"atom": "Ga32", "bonds_angstrom": {"N11": 1.869, "N48": 1.87, "N4": 1.881}, "bond_angles_degrees": [116.2, 117.8, 118.4], "iao_charge": 0.9, "iao_charge_in_the_clean_stack": 0.85}, {"atom": "Al273", "bonds_angstrom": {"N269": 1.831, "N261": 1.832, "N265": 1.834}, "bond_angles_degrees": [119.3, 119.5, 120.3], "iao_charge": 1.13, "iao_charge_in_the_clean_stack": 1.08}, {"atom": "Ga313", "bonds_angstrom": {"N293": 1.866, "N302": 1.871, "N9": 1.875}, "bond_angles_degrees": [115.2, 115.3, 122.1], "iao_charge": 0.9, "iao_charge_in_the_clean_stack": 0.85}, {"atom": "Ga317", "bonds_angstrom": {"N296": 1.864, "N298": 1.868, "N13": 1.876}, "bond_angles_degrees": [115.5, 116.1, 122.5], "iao_charge": 0.92, "iao_charge_in_the_clean_stack": 0.85}], "distances_across_the_defect_angstrom": {"N289–N5": 1.26, "N289–N297": 1.4, "N5–N297": 2.3, "N289–N304": 2.92, "N5–N304": 3.37, "N297–N304": 3.41}, "new_bonds_angstrom": {"N5–N289": 1.26, "N289–N297": 1.4}, "broken_bonds_angstrom": {"N5–Ga32": 2.89, "Al273–N289": 3.96, "N289–Ga313": 3.06, "N289–Ga317": 3.82}, "largest_move_of_a_host_atom_angstrom": {"within 5 Å": 2.03, "beyond": 0.17}, "hirshfeld_spins": {"N304": 0.75}, "hyperfine_couplings_MHz": [{"atom": "Ga315", "isotope": "Ga-69", "isotropic": -109.0, "principal_values": [-111.0, -109.2, -106.9]}, {"atom": "N304", "isotope": "N-14", "isotropic": 30.7, "principal_values": [-8.5, -7.9, 108.6]}, {"atom": "Ga288", "isotope": "Ga-69", "isotropic": -95.3, "principal_values": [-100.8, -96.7, -88.4]}, {"atom": "Al308", "isotope": "Al-27", "isotropic": -31.6, "principal_values": [-33.2, -32.5, -29.0]}], "localised_orbitals": [{"eV": 0.63, "spin": "down", "filling": 0.0, "share_on_the_near_atoms": 0.83, "largest_shares": {"N304": 0.66}}, {"eV": 1.5, "spin": "up", "filling": 0.0, "share_on_the_near_atoms": 0.81, "largest_shares": {"N289": 0.31, "N5": 0.23, "N297": 0.07, "Ga32": 0.06}}, {"eV": 1.54, "spin": "down", "filling": 0.0, "share_on_the_near_atoms": 0.8, "largest_shares": {"N289": 0.29, "N5": 0.21, "N297": 0.06, "Ga32": 0.06}}], "included_correction_for_periodic_images_eV": 1.37, "near_atoms_angstrom": {"N289": [0.22, -0.63, 0.21], "N5": [0.19, -0.45, 1.45], "N297": [1.44, -0.93, -0.42], "N304": [-0.03, 2.13, -0.7], "Ga281": [1.52, -0.91, -2.55], "Ga17": [-1.61, -0.97, 2.51], "N261": [-0.04, 0.02, -3.18], "Ga318": [3.21, 0.04, 0.06], "Ga315": [1.65, 2.78, 0.0], "Ga288": [-0.02, 1.87, -2.64], "Al308": [-1.64, 2.8, 0.01], "Al305": [1.62, -2.86, 0.05], "Ga25": [1.78, -1.02, 2.59], "Ga32": [0.02, 2.17, 2.68], "Ga313": [-1.57, -3.11, 0.09], "Ga317": [-3.5, 0.19, 0.08], "N13": [-3.15, 0.01, 1.91], "N4": [-1.59, 2.76, 1.89], "N296": [-3.16, 1.88, -0.63], "N293": [0.06, -3.69, -0.62], "N11": [1.63, 2.75, 1.94], "N9": [-1.57, -2.8, 1.94], "Al273": [-1.61, -0.91, -3.28], "N265": [-1.6, -2.74, -3.18], "N269": [-3.2, 0.01, -3.19], "N48": [0.02, 1.84, 4.52], "N302": [-3.21, -3.64, -0.63], "N298": [-4.79, -0.96, -0.63]}}, "change of HSE06's formation energy in a cell of twice the area, eV": 0.14, "higher_forms_without_the_electronic_search": {"r²SCAN": [{"eV_higher": 0.17, "net_spin_moment_mu_B": 1, "new_bonds_angstrom": {"N5–N297": 1.27, "N289–N297": 1.4}, "broken_bonds_angstrom": {"N5–Ga32": 2.84, "Ga281–N297": 3.73, "N297–Al305": 3.08, "N297–Ga318": 3.8}}, {"eV_higher": 0.27, "net_spin_moment_mu_B": 1, "new_bonds_angstrom": {"N5–N289": 1.47, "N5–N297": 1.46, "N5–N304": 1.46}, "broken_bonds_angstrom": {"N5–Ga17": 3.78, "N5–Ga25": 3.78, "N5–Ga32": 3.79}}]}}, {"charge": "+3", "formation_energy_eV": {"HSE06": 5.59, "HISS": 5.12, "r²SCAN": 7.41}, "in_HSE06": {"net_spin_moment_mu_B": 0, "atoms": [{"atom": "N289", "bonds_angstrom": {"N5": 1.257, "N297": 1.403}, "bond_angles_degrees": [119.8], "iao_charge": 0.1, "iao_charge_in_the_clean_stack": -0.91}, {"atom": "N5", "bonds_angstrom": {"N289": 1.257, "Ga25": 2.017, "Ga17": 2.109}, "bond_angles_degrees": [109.5, 117.4, 118.8], "iao_charge": -0.35, "iao_charge_in_the_clean_stack": -0.86}, {"atom": "N297", "bonds_angstrom": {"N289": 1.403, "Al305": 1.985, "Ga318": 2.07, "Ga281": 2.132}, "bond_angles_degrees": [99.0, 100.5, 104.4, 109.6, 118.6, 123.4], "iao_charge": -0.56, "iao_charge_in_the_clean_stack": -0.91}, {"atom": "N304", "bonds_angstrom": {"Al308": 1.801, "Ga315": 1.864, "Ga288": 1.873}, "bond_angles_degrees": [109.5, 111.9, 116.2], "iao_charge": -1.0, "iao_charge_in_the_clean_stack": -0.91}, {"atom": "Ga32", "bonds_angstrom": {"N11": 1.864, "N4": 1.877, "N48": 1.886}, "bond_angles_degrees": [115.4, 116.8, 119.2], "iao_charge": 0.91, "iao_charge_in_the_clean_stack": 0.85}, {"atom": "Al273", "bonds_angstrom": {"N261": 1.821, "N269": 1.83, "N265": 1.834}, "bond_angles_degrees": [119.8, 120.0, 120.1], "iao_charge": 1.13, "iao_charge_in_the_clean_stack": 1.08}, {"atom": "Ga313", "bonds_angstrom": {"N293": 1.864, "N302": 1.874, "N9": 1.878}, "bond_angles_degrees": [114.6, 115.5, 122.3], "iao_charge": 0.9, "iao_charge_in_the_clean_stack": 0.85}, {"atom": "Ga317", "bonds_angstrom": {"N296": 1.859, "N298": 1.875, "N13": 1.88}, "bond_angles_degrees": [115.2, 115.9, 122.6], "iao_charge": 0.92, "iao_charge_in_the_clean_stack": 0.85}], "distances_across_the_defect_angstrom": {"N289–N5": 1.26, "N289–N297": 1.4, "N5–N297": 2.3, "N289–N304": 2.83, "N5–N304": 3.26, "N297–N304": 3.3}, "new_bonds_angstrom": {"N5–N289": 1.26, "N289–N297": 1.4}, "broken_bonds_angstrom": {"N5–Ga32": 2.9, "Al273–N289": 3.9, "N289–Ga313": 3.0, "N289–Ga317": 3.81}, "largest_move_of_a_host_atom_angstrom": {"within 5 Å": 2.02, "beyond": 0.14}, "localised_orbitals": [{"eV": -0.49, "spin": "both", "filling": 1.0, "share_on_the_near_atoms": 0.76, "largest_shares": {"N304": 0.6}}, {"eV": 1.91, "spin": "both", "filling": 0.0, "share_on_the_near_atoms": 0.8, "largest_shares": {"N289": 0.3, "N5": 0.21, "Ga32": 0.07, "N297": 0.07}}, {"eV": 2.36, "spin": "both", "filling": 0.0, "share_on_the_near_atoms": 0.56, "largest_shares": {"Ga317": 0.21, "Ga313": 0.14, "N289": 0.09, "Al273": 0.05}}], "included_correction_for_periodic_images_eV": 0.74, "near_atoms_angstrom": {"N289": [0.21, -0.69, 0.23], "N5": [0.18, -0.48, 1.47], "N297": [1.43, -0.95, -0.4], "N304": [-0.04, 2.0, -0.64], "Ga281": [1.51, -0.9, -2.53], "Ga17": [-1.59, -0.97, 2.5], "Ga288": [-0.02, 1.88, -2.51], "Ga315": [1.56, 2.74, -0.04], "Al308": [-1.55, 2.76, -0.03], "N261": [-0.04, 0.02, -3.19], "Ga318": [3.19, 0.05, 0.05], "Ga25": [1.78, -1.02, 2.58], "Al305": [1.62, -2.87, 0.05], "Ga32": [0.02, 2.16, 2.65], "Ga313": [-1.56, -3.11, 0.09], "Ga317": [-3.49, 0.21, 0.07], "N13": [-3.14, 0.01, 1.91], "Al273": [-1.61, -0.9, -3.21], "N4": [-1.59, 2.77, 1.89], "N296": [-3.16, 1.9, -0.63], "N293": [0.06, -3.69, -0.62], "N11": [1.64, 2.76, 1.94], "N9": [-1.57, -2.81, 1.95], "N265": [-1.6, -2.73, -3.17], "N269": [-3.2, 0.01, -3.18], "N48": [0.02, 1.84, 4.5], "N302": [-3.21, -3.63, -0.63], "N298": [-4.79, -0.95, -0.63]}}, "change of HSE06's formation energy in a cell of twice the area, eV": 0.15, "higher_forms_without_the_electronic_search": {"HSE06": [{"eV_higher": 0.35, "net_spin_moment_mu_B": 0, "new_bonds_angstrom": {"N5–Ga281": 2.08, "N5–N297": 1.34, "N5–Al305": 2.03, "N289–N297": 1.33}, "broken_bonds_angstrom": {"N5–Ga17": 4.51, "N5–Ga25": 3.41, "N5–Ga32": 4.71, "Ga281–N297": 3.04, "N297–Al305": 2.71, "N297–Ga318": 3.28}}], "r²SCAN": [{"eV_higher": 0.13, "net_spin_moment_mu_B": 0, "new_bonds_angstrom": {"N5–N297": 1.28, "N289–N297": 1.42}, "broken_bonds_angstrom": {"N5–Ga32": 2.83, "Ga281–N297": 3.71, "N297–Al305": 3.05, "N297–Ga318": 3.79}}, {"eV_higher": 0.2, "net_spin_moment_mu_B": 0, "new_bonds_angstrom": {"N5–Ga281": 2.08, "N5–N297": 1.39, "N5–Al305": 2.02, "N5–Ga318": 2.26, "N289–N297": 1.38}, "broken_bonds_angstrom": {"N5–Ga17": 4.5, "N5–Ga25": 3.37, "N5–Ga32": 4.67, "Ga281–N297": 3.05, "N297–Al305": 2.8, "N297–Ga318": 3.19}}, {"eV_higher": 0.26, "net_spin_moment_mu_B": 0, "new_bonds_angstrom": {"N5–N289": 1.56, "N5–N297": 1.59, "N5–N304": 1.59}, "broken_bonds_angstrom": {"N5–Ga17": 3.54, "N5–Ga25": 3.55, "N5–Ga32": 3.56}}, {"eV_higher": 0.34, "net_spin_moment_mu_B": 0, "new_bonds_angstrom": {"N5–N297": 1.57, "N289–N297": 1.57, "N297–N304": 1.58}, "broken_bonds_angstrom": {"Ga281–N297": 3.7, "N297–Al305": 3.68, "N297–Ga318": 3.64}}, {"eV_higher": 0.37, "net_spin_moment_mu_B": 0, "new_bonds_angstrom": {"N5–N297": 1.19}, "broken_bonds_angstrom": {"Ga281–N297": 3.88, "N297–Al305": 3.44, "N297–Ga318": 3.39}}]}}, {"charge": "+2", "formation_energy_eV": {"HSE06": 6.6, "HISS": 6.45, "r²SCAN": 7.82}, "in_HSE06": {"net_spin_moment_mu_B": 1, "atoms": [{"atom": "N289", "bonds_angstrom": {"N5": 1.425, "N297": 1.447}, "bond_angles_degrees": [118.6], "iao_charge": -0.05, "iao_charge_in_the_clean_stack": -0.91}, {"atom": "N5", "bonds_angstrom": {"N289": 1.425, "Ga25": 1.981, "Ga17": 2.029, "Ga32": 2.171}, "bond_angles_degrees": [98.8, 104.1, 106.9, 107.7, 109.9, 127.7], "iao_charge": -0.51, "iao_charge_in_the_clean_stack": -0.86}, {"atom": "N297", "bonds_angstrom": {"N289": 1.447, "Al305": 1.953, "Ga318": 2.039, "Ga281": 2.136}, "bond_angles_degrees": [99.1, 100.6, 103.0, 109.7, 118.6, 124.1], "iao_charge": -0.57, "iao_charge_in_the_clean_stack": -0.91}, {"atom": "N304", "bonds_angstrom": {"Al308": 1.8, "Ga288": 1.861, "Ga315": 1.866}, "bond_angles_degrees": [110.4, 112.6, 117.2], "iao_charge": -0.99, "iao_charge_in_the_clean_stack": -0.91}, {"atom": "Al273", "bonds_angstrom": {"N261": 1.818, "N269": 1.828, "N265": 1.831}, "bond_angles_degrees": [119.9, 119.9, 120.2], "iao_charge": 1.13, "iao_charge_in_the_clean_stack": 1.08}, {"atom": "Ga313", "bonds_angstrom": {"N293": 1.866, "N9": 1.873, "N302": 1.894}, "bond_angles_degrees": [113.7, 116.1, 120.1], "iao_charge": 0.88, "iao_charge_in_the_clean_stack": 0.85}, {"atom": "Ga317", "bonds_angstrom": {"N296": 1.865, "N13": 1.876, "N298": 1.883}, "bond_angles_degrees": [115.1, 117.3, 121.3], "iao_charge": 0.91, "iao_charge_in_the_clean_stack": 0.85}], "distances_across_the_defect_angstrom": {"N289–N5": 1.43, "N289–N297": 1.45, "N5–N297": 2.47, "N289–N304": 2.83, "N5–N304": 3.23, "N297–N304": 3.3}, "new_bonds_angstrom": {"N5–N289": 1.43, "N289–N297": 1.45}, "broken_bonds_angstrom": {"Al273–N289": 3.89, "N289–Ga313": 2.95, "N289–Ga317": 3.71}, "largest_move_of_a_host_atom_angstrom": {"within 5 Å": 2.0, "beyond": 0.13}, "hirshfeld_spins": {"N289": 0.59, "N297": 0.1}, "hyperfine_couplings_MHz": [{"atom": "Ga32", "isotope": "Ga-69", "isotropic": 176.5, "principal_values": [162.5, 162.9, 204.0]}, {"atom": "N289", "isotope": "N-14", "isotropic": 54.0, "principal_values": [15.8, 15.9, 130.2]}, {"atom": "Al305", "isotope": "Al-27", "isotropic": 49.3, "principal_values": [45.6, 46.2, 56.1]}, {"atom": "N297", "isotope": "N-14", "isotropic": 0.5, "principal_values": [-4.7, -3.8, 10.0]}], "localised_orbitals": [{"eV": -0.3, "spin": "up", "filling": 1.0, "share_on_the_near_atoms": 0.72, "largest_shares": {"N304": 0.35, "N289": 0.1, "N5": 0.1, "N297": 0.06}}, {"eV": -0.11, "spin": "down", "filling": 1.0, "share_on_the_near_atoms": 0.78, "largest_shares": {"N304": 0.61}}, {"eV": 0.07, "spin": "up", "filling": 1.0, "share_on_the_near_atoms": 0.81, "largest_shares": {"N304": 0.27, "N289": 0.26, "N5": 0.09, "N297": 0.08}}, {"eV": 2.52, "spin": "down", "filling": 0.0, "share_on_the_near_atoms": 0.59, "largest_shares": {"Ga313": 0.18, "Ga317": 0.17, "N289": 0.11, "Al273": 0.06}}, {"eV": 2.53, "spin": "up", "filling": 0.0, "share_on_the_near_atoms": 0.56, "largest_shares": {"Ga317": 0.21, "Ga313": 0.18, "Al273": 0.07, "N289": 0.06}}, {"eV": 2.8, "spin": "down", "filling": 0.0, "share_on_the_near_atoms": 0.81, "largest_shares": {"N289": 0.42, "N297": 0.07, "N5": 0.07}}], "included_correction_for_periodic_images_eV": 0.33, "near_atoms_angstrom": {"N289": [0.14, -0.62, 0.3], "N5": [0.15, -0.2, 1.66], "N297": [1.4, -0.91, -0.35], "N304": [-0.04, 2.04, -0.65], "Ga281": [1.5, -0.88, -2.48], "Ga32": [0.05, 1.82, 2.44], "Ga17": [-1.53, -0.95, 2.52], "Ga288": [-0.02, 1.9, -2.51], "Ga318": [3.15, 0.06, 0.07], "N261": [-0.04, 0.04, -3.18], "Al308": [-1.56, 2.77, -0.02], "Ga315": [1.57, 2.77, -0.04], "Al305": [1.59, -2.81, 0.07], "Ga25": [1.71, -1.0, 2.59], "Ga313": [-1.54, -3.04, 0.11], "Ga317": [-3.47, 0.21, 0.09], "Al273": [-1.61, -0.89, -3.17], "N13": [-3.13, -0.01, 1.92], "N293": [0.06, -3.68, -0.61], "N296": [-3.16, 1.9, -0.64], "N9": [-1.57, -2.8, 1.97], "N265": [-1.6, -2.72, -3.17], "N269": [-3.2, 0.01, -3.18], "N302": [-3.2, -3.6, -0.61], "N298": [-4.79, -0.94, -0.62]}}, "change of HSE06's formation energy in a cell of twice the area, eV": 0.12, "higher_forms_without_the_electronic_search": {"HSE06": [{"eV_higher": 0.28, "net_spin_moment_mu_B": 1, "new_bonds_angstrom": {"N5–Ga281": 2.06, "N5–N297": 1.35, "N5–Al305": 2.03, "N5–Ga318": 2.35, "N289–N297": 1.33}, "broken_bonds_angstrom": {"N5–Ga17": 4.34, "N5–Ga25": 3.33, "N5–Ga32": 4.56, "Ga281–N297": 3.01, "N297–Al305": 2.72, "N297–Ga318": 3.26}}], "r²SCAN": [{"eV_higher": 0.1, "net_spin_moment_mu_B": 1, "new_bonds_angstrom": {"N5–Ga281": 2.07, "N5–N297": 1.4, "N5–Al305": 2.02, "N5–Ga318": 2.25, "N289–N297": 1.39}, "broken_bonds_angstrom": {"N5–Ga17": 4.32, "N5–Ga25": 3.29, "N5–Ga32": 4.51, "Ga281–N297": 3.02, "N297–Al305": 2.84, "N297–Ga318": 3.17}}, {"eV_higher": 0.13, "net_spin_moment_mu_B": 1, "new_bonds_angstrom": {"N5–N297": 1.44, "N289–N297": 1.47}, "broken_bonds_angstrom": {"Ga281–N297": 3.71, "N297–Al305": 2.95, "N297–Ga318": 3.7}}, {"eV_higher": 0.18, "net_spin_moment_mu_B": 1, "new_bonds_angstrom": {"N5–N289": 1.55, "N5–N297": 1.58, "N5–N304": 1.58}, "broken_bonds_angstrom": {"N5–Ga17": 3.38, "N5–Ga25": 3.39, "N5–Ga32": 3.4}}, {"eV_higher": 0.34, "net_spin_moment_mu_B": 1, "new_bonds_angstrom": {"N5–N297": 1.2}, "broken_bonds_angstrom": {"Ga281–N297": 3.68, "N297–Al305": 3.3, "N297–Ga318": 3.21}}, {"eV_higher": 0.49, "net_spin_moment_mu_B": 1, "new_bonds_angstrom": {"N289–N304": 1.25}, "broken_bonds_angstrom": {"N289–Ga313": 3.39, "N304–Ga315": 3.37}}]}}, {"charge": "+1", "formation_energy_eV": {"HSE06": 7.2, "HISS": 6.75, "r²SCAN": 7.47}, "in_HSE06": {"net_spin_moment_mu_B": 0, "atoms": [{"atom": "N289", "bonds_angstrom": {"Al273": 1.9, "Ga317": 1.939, "Ga313": 1.939}, "bond_angles_degrees": [115.3, 115.8, 115.8], "iao_charge": -0.62, "iao_charge_in_the_clean_stack": -0.91}, {"atom": "N5", "bonds_angstrom": {"Ga25": 1.94, "Ga32": 1.94, "Ga17": 1.94}, "bond_angles_degrees": [115.6, 115.7, 116.5], "iao_charge": -0.58, "iao_charge_in_the_clean_stack": -0.86}, {"atom": "N297", "bonds_angstrom": {"Al305": 1.895, "Ga318": 1.942, "Ga281": 1.952}, "bond_angles_degrees": [113.1, 115.9, 118.5], "iao_charge": -0.63, "iao_charge_in_the_clean_stack": -0.91}, {"atom": "N304", "bonds_angstrom": {"Al308": 1.895, "Ga315": 1.942, "Ga288": 1.953}, "bond_angles_degrees": [113.0, 115.9, 118.6], "iao_charge": -0.63, "iao_charge_in_the_clean_stack": -0.91}], "distances_across_the_defect_angstrom": {"N5–N304": 3.57, "N5–N297": 3.57, "N289–N5": 3.6, "N289–N304": 3.61, "N289–N297": 3.61, "N297–N304": 3.7}, "largest_move_of_a_host_atom_angstrom": {"within 5 Å": 0.27, "beyond": 0.03}, "hirshfeld_spins": {"N304": -0.75, "N289": 0.75, "N297": -0.75, "N5": 0.75}, "localised_orbitals": [{"eV": 1.24, "spin": "down", "filling": 0.0, "share_on_the_near_atoms": 0.81, "largest_shares": {"N289": 0.37, "N5": 0.32}}, {"eV": 1.25, "spin": "up", "filling": 0.0, "share_on_the_near_atoms": 0.83, "largest_shares": {"N304": 0.35, "N297": 0.34}}, {"eV": 1.68, "spin": "up", "filling": 0.0, "share_on_the_near_atoms": 0.83, "largest_shares": {"N297": 0.37, "N304": 0.36}}], "included_correction_for_periodic_images_eV": 0.1, "near_atoms_angstrom": {"N5": [0.01, 0.0, 2.2], "N289": [-1.79, -1.04, -0.75], "N304": [-0.03, 2.12, -0.68], "N297": [1.82, -1.09, -0.68], "N261": [-0.03, -0.02, -3.15], "Ga288": [0.0, 1.85, -2.62], "Ga281": [1.6, -0.93, -2.62], "Al273": [-1.6, -0.92, -2.63], "Ga32": [0.0, 1.9, 2.59], "Ga25": [1.65, -0.95, 2.59], "Ga317": [-3.22, 0.03, 0.02], "Ga17": [-1.64, -0.95, 2.6], "Ga313": [-1.58, -2.8, 0.02], "Ga315": [1.65, 2.79, 0.02], "Ga318": [3.24, 0.03, 0.02], "Al308": [-1.65, 2.8, 0.03], "Al305": [1.6, -2.83, 0.03]}}, "change of HSE06's formation energy in a cell of twice the area, eV": -0.01, "higher_forms_without_the_electronic_search": {"r²SCAN": [{"eV_higher": 0.74, "net_spin_moment_mu_B": 0, "new_bonds_angstrom": {"N5–Ga281": 2.04, "N5–N297": 1.4, "N5–Al305": 2.02, "N5–Ga318": 2.26, "N289–N297": 1.38}, "broken_bonds_angstrom": {"N5–Ga17": 4.21, "N5–Ga25": 3.28, "N5–Ga32": 4.39, "Ga281–N297": 3.0, "N297–Al305": 2.83, "N297–Ga318": 3.17}}, {"eV_higher": 0.83, "net_spin_moment_mu_B": 0, "new_bonds_angstrom": {"N5–N289": 1.56, "N5–N297": 1.59, "N5–N304": 1.59}, "broken_bonds_angstrom": {"N5–Ga17": 3.26, "N5–Ga25": 3.28, "N5–Ga32": 3.28}}, {"eV_higher": 0.94, "net_spin_moment_mu_B": 0, "new_bonds_angstrom": {"N5–N289": 1.35, "N289–N297": 1.43}, "broken_bonds_angstrom": {"Al273–N289": 3.52, "N289–Ga313": 3.06, "N289–Ga317": 3.39}}, {"eV_higher": 1.0, "net_spin_moment_mu_B": 0, "new_bonds_angstrom": {"N5–N297": 1.37, "Ga281–Ga318": 2.8, "N289–N297": 1.42}, "broken_bonds_angstrom": {"Ga281–N297": 3.37, "N297–Al305": 3.2, "N297–Ga318": 3.39}}, {"eV_higher": 1.13, "net_spin_moment_mu_B": 0, "new_bonds_angstrom": {"N289–N304": 1.25}, "broken_bonds_angstrom": {"N289–Ga313": 3.39, "N304–Ga315": 3.37}}, {"eV_higher": 1.27, "net_spin_moment_mu_B": 2, "new_bonds_angstrom": {"N5–N297": 1.44, "N289–N297": 1.46}, "broken_bonds_angstrom": {"Ga281–N297": 3.46, "N297–Al305": 2.86, "N297–Ga318": 3.49}}, {"eV_higher": 1.41, "net_spin_moment_mu_B": 0}, {"eV_higher": 1.91, "net_spin_moment_mu_B": 4, "new_bonds_angstrom": {"N5–N289": 1.32}, "broken_bonds_angstrom": {"N5–Ga25": 3.37, "N5–Ga32": 3.37}}, {"eV_higher": 2.2, "net_spin_moment_mu_B": 0, "new_bonds_angstrom": {"N297–N301": 1.7}, "broken_bonds_angstrom": {"N301–Ga311": 3.0}}]}}, {"charge": "0", "formation_energy_eV": {"HSE06": 7.87, "HISS": 8.14, "r²SCAN": 7.46}, "in_HSE06": {"net_spin_moment_mu_B": 3, "atoms": [{"atom": "N289", "bonds_angstrom": {"Al273": 1.874, "Ga317": 1.916, "Ga313": 1.917}, "bond_angles_degrees": [114.4, 114.8, 114.8], "iao_charge": -0.72, "iao_charge_in_the_clean_stack": -0.91}, {"atom": "N5", "bonds_angstrom": {"Ga17": 1.916, "Ga25": 1.917, "Ga32": 1.917}, "bond_angles_degrees": [114.8, 114.8, 115.5], "iao_charge": -0.66, "iao_charge_in_the_clean_stack": -0.86}, {"atom": "N297", "bonds_angstrom": {"Al305": 1.873, "Ga318": 1.92, "Ga281": 1.926}, "bond_angles_degrees": [112.1, 115.0, 117.7], "iao_charge": -0.71, "iao_charge_in_the_clean_stack": -0.91}, {"atom": "N304", "bonds_angstrom": {"Al308": 1.874, "Ga315": 1.921, "Ga288": 1.927}, "bond_angles_degrees": [112.2, 115.1, 117.7], "iao_charge": -0.71, "iao_charge_in_the_clean_stack": -0.91}], "distances_across_the_defect_angstrom": {"N5–N297": 3.47, "N5–N304": 3.47, "N289–N5": 3.49, "N289–N297": 3.51, "N289–N304": 3.51, "N297–N304": 3.6}, "largest_move_of_a_host_atom_angstrom": {"within 5 Å": 0.21, "beyond": 0.02}, "hirshfeld_spins": {"N304": 0.61, "N297": 0.6, "N5": 0.6, "N289": 0.59}, "hyperfine_couplings_MHz": [{"atom": "N5", "isotope": "N-14", "isotropic": 13.1, "principal_values": [2.6, 2.6, 34.0]}, {"atom": "N304", "isotope": "N-14", "isotropic": 11.7, "principal_values": [0.9, 1.0, 33.1]}, {"atom": "N297", "isotope": "N-14", "isotropic": 11.7, "principal_values": [1.0, 1.2, 32.8]}, {"atom": "N289", "isotope": "N-14", "isotropic": 11.9, "principal_values": [1.4, 1.6, 32.7]}], "localised_orbitals": [{"eV": 0.46, "spin": "down", "filling": 1.0, "share_on_the_near_atoms": 0.78, "largest_shares": {"N289": 0.17, "N5": 0.17, "N297": 0.17, "N304": 0.16}}, {"eV": 1.76, "spin": "down", "filling": 0.0, "share_on_the_near_atoms": 0.83, "largest_shares": {"N297": 0.26, "N289": 0.23, "N304": 0.2, "N5": 0.05}}, {"eV": 1.82, "spin": "down", "filling": 0.0, "share_on_the_near_atoms": 0.82, "largest_shares": {"N5": 0.25, "N304": 0.22, "N289": 0.18, "N297": 0.07}}, {"eV": 1.88, "spin": "down", "filling": 0.0, "share_on_the_near_atoms": 0.83, "largest_shares": {"N5": 0.23, "N297": 0.22, "N304": 0.15, "N289": 0.14}}], "included_correction_for_periodic_images_eV": 0.0, "near_atoms_angstrom": {"N5": [0.0, 0.0, 2.13], "N289": [-1.74, -1.01, -0.72], "N297": [1.77, -1.06, -0.66], "N304": [-0.04, 2.06, -0.66], "Ga281": [1.59, -0.92, -2.57], "Ga288": [0.0, 1.83, -2.57], "Al273": [-1.58, -0.91, -2.58], "N261": [-0.02, -0.02, -3.17], "Ga25": [1.62, -0.94, 2.56], "Ga32": [0.0, 1.87, 2.56], "Ga17": [-1.61, -0.93, 2.58], "Ga317": [-3.18, 0.02, 0.02], "Ga313": [-1.57, -2.77, 0.02], "Ga315": [1.62, 2.76, 0.01], "Ga318": [3.2, 0.02, 0.01], "Al308": [-1.63, 2.77, 0.03], "Al305": [1.59, -2.79, 0.03]}}, "change of HSE06's formation energy in a cell of twice the area, eV": 0.0, "higher_forms_without_the_electronic_search": {"HSE06": [{"eV_higher": 0.08, "net_spin_moment_mu_B": 1}], "r²SCAN": [{"eV_higher": 0.14, "net_spin_moment_mu_B": 1}, {"eV_higher": 1.69, "net_spin_moment_mu_B": 1, "new_bonds_angstrom": {"N5–N289": 1.47, "N5–N304": 1.48}, "broken_bonds_angstrom": {"N5–Ga17": 3.02, "N5–Ga25": 3.51, "N5–Ga32": 3.01}}]}}, {"charge": "−1", "formation_energy_eV": {"HSE06": 9.22, "HISS": 9.73, "r²SCAN": 8.37}, "in_HSE06": {"net_spin_moment_mu_B": 2, "atoms": [{"atom": "N289", "bonds_angstrom": {"Al273": 1.8, "Ga317": 1.859, "Ga313": 1.86}, "bond_angles_degrees": [112.2, 114.5, 114.6], "iao_charge": -0.97, "iao_charge_in_the_clean_stack": -0.91}, {"atom": "N5", "bonds_angstrom": {"Ga25": 1.859, "Ga32": 1.86, "Ga17": 1.87}, "bond_angles_degrees": [112.9, 113.0, 114.5], "iao_charge": -0.9, "iao_charge_in_the_clean_stack": -0.86}, {"atom": "N297", "bonds_angstrom": {"Al305": 1.885, "Ga318": 1.928, "Ga281": 1.932}, "bond_angles_degrees": [114.2, 116.2, 118.5], "iao_charge": -0.63, "iao_charge_in_the_clean_stack": -0.91}, {"atom": "N304", "bonds_angstrom": {"Al308": 1.885, "Ga315": 1.929, "Ga288": 1.933}, "bond_angles_degrees": [114.2, 116.2, 118.5], "iao_charge": -0.63, "iao_charge_in_the_clean_stack": -0.91}], "distances_across_the_defect_angstrom": {"N289–N5": 3.44, "N5–N297": 3.46, "N5–N304": 3.46, "N289–N297": 3.53, "N289–N304": 3.53, "N297–N304": 3.7}, "largest_move_of_a_host_atom_angstrom": {"within 5 Å": 0.27, "beyond": 0.05}, "hirshfeld_spins": {"N304": 0.73, "N297": 0.73}, "hyperfine_couplings_MHz": [{"atom": "N304", "isotope": "N-14", "isotropic": 17.2, "principal_values": [-1.9, -1.8, 55.5]}, {"atom": "N297", "isotope": "N-14", "isotropic": 17.2, "principal_values": [-1.9, -1.8, 55.3]}, {"atom": "N5", "isotope": "N-14", "isotropic": 4.9, "principal_values": [2.8, 3.2, 8.7]}, {"atom": "N289", "isotope": "N-14", "isotropic": 3.0, "principal_values": [1.4, 1.7, 5.9]}], "localised_orbitals": [{"eV": 0.42, "spin": "up", "filling": 1.0, "share_on_the_near_atoms": 0.7, "largest_shares": {"N5": 0.33, "N289": 0.26}}, {"eV": 0.43, "spin": "down", "filling": 1.0, "share_on_the_near_atoms": 0.72, "largest_shares": {"N289": 0.27, "N5": 0.27, "N297": 0.05, "N304": 0.04}}, {"eV": 0.8, "spin": "up", "filling": 1.0, "share_on_the_near_atoms": 0.76, "largest_shares": {"N289": 0.38, "N5": 0.29}}, {"eV": 1.05, "spin": "down", "filling": 1.0, "share_on_the_near_atoms": 0.79, "largest_shares": {"N289": 0.35, "N5": 0.33}}, {"eV": 2.18, "spin": "down", "filling": 0.0, "share_on_the_near_atoms": 0.83, "largest_shares": {"N297": 0.31, "N304": 0.31, "N5": 0.06}}, {"eV": 2.42, "spin": "down", "filling": 0.0, "share_on_the_near_atoms": 0.83, "largest_shares": {"N304": 0.36, "N297": 0.36}}], "included_correction_for_periodic_images_eV": 0.09, "near_atoms_angstrom": {"N5": [0.02, 0.01, 2.07], "N289": [-1.71, -0.99, -0.73], "N297": [1.82, -1.09, -0.68], "N304": [-0.03, 2.12, -0.68], "Ga17": [-1.54, -0.89, 2.54], "Ga317": [-3.13, -0.03, 0.0], "Al273": [-1.6, -0.93, -2.52], "Ga313": [-1.59, -2.7, 0.0], "Ga25": [1.57, -0.9, 2.56], "Ga32": [0.0, 1.81, 2.56], "N261": [-0.03, -0.02, -3.17], "Ga281": [1.58, -0.92, -2.59], "Ga288": [-0.01, 1.83, -2.59], "Ga318": [3.22, 0.03, 0.04], "Ga315": [1.63, 2.78, 0.04], "Al308": [-1.65, 2.77, 0.04], "Al305": [1.58, -2.81, 0.04]}}, "change of HSE06's formation energy in a cell of twice the area, eV": 0.02, "higher_forms_without_the_electronic_search": {"r²SCAN": [{"eV_higher": 0.61, "net_spin_moment_mu_B": 0}, {"eV_higher": 2.0, "net_spin_moment_mu_B": 0, "new_bonds_angstrom": {"N297–N301": 1.7}, "broken_bonds_angstrom": {"N301–Ga311": 2.99}}, {"eV_higher": 2.18, "net_spin_moment_mu_B": 0, "new_bonds_angstrom": {"N5–N41": 1.7, "Ga25–N297": 2.06}, "broken_bonds_angstrom": {"Ga25–N41": 2.72}}]}}, {"charge": "−2", "formation_energy_eV": {"HSE06": 10.97, "HISS": 11.93, "r²SCAN": 9.65}, "in_HSE06": {"net_spin_moment_mu_B": 1, "atoms": [{"atom": "N289", "bonds_angstrom": {"Al273": 1.793, "Ga313": 1.846, "Ga317": 1.851}, "bond_angles_degrees": [113.7, 114.7, 115.9], "iao_charge": -0.98, "iao_charge_in_the_clean_stack": -0.91}, {"atom": "N5", "bonds_angstrom": {"Ga25": 1.842, "Ga17": 1.851, "Ga32": 1.852}, "bond_angles_degrees": [114.7, 115.4, 116.0], "iao_charge": -0.91, "iao_charge_in_the_clean_stack": -0.86}, {"atom": "N297", "bonds_angstrom": {"Al305": 1.882, "Ga318": 1.927, "Ga281": 1.93}, "bond_angles_degrees": [113.9, 116.6, 119.3], "iao_charge": -0.63, "iao_charge_in_the_clean_stack": -0.91}, {"atom": "N304", "bonds_angstrom": {"Al308": 1.805, "Ga315": 1.849, "Ga288": 1.85}, "bond_angles_degrees": [112.3, 114.1, 116.9], "iao_charge": -0.98, "iao_charge_in_the_clean_stack": -0.91}], "distances_across_the_defect_angstrom": {"N5–N304": 3.47, "N289–N304": 3.51, "N289–N5": 3.51, "N5–N297": 3.52, "N289–N297": 3.56, "N297–N304": 3.64}, "largest_move_of_a_host_atom_angstrom": {"within 5 Å": 0.27, "beyond": 0.08}, "hirshfeld_spins": {"N297": 0.74}, "hyperfine_couplings_MHz": [{"atom": "N297", "isotope": "N-14", "isotropic": 34.8, "principal_values": [-4.1, -3.5, 111.9]}, {"atom": "Ga318", "isotope": "Ga-69", "isotropic": -107.8, "principal_values": [-109.7, -108.3, -105.5]}, {"atom": "Ga281", "isotope": "Ga-69", "isotropic": -101.2, "principal_values": [-106.5, -102.8, -94.2]}, {"atom": "Al305", "isotope": "Al-27", "isotropic": -30.1, "principal_values": [-31.6, -30.9, -27.8]}], "localised_orbitals": [{"eV": 1.3, "spin": "up", "filling": 1.0, "share_on_the_near_atoms": 0.78, "largest_shares": {"N289": 0.37, "N5": 0.31}}, {"eV": 1.34, "spin": "up", "filling": 1.0, "share_on_the_near_atoms": 0.79, "largest_shares": {"N304": 0.46, "N5": 0.13, "N289": 0.11}}, {"eV": 1.39, "spin": "down", "filling": 1.0, "share_on_the_near_atoms": 0.79, "largest_shares": {"N289": 0.39, "N5": 0.25}}, {"eV": 1.4, "spin": "down", "filling": 1.0, "share_on_the_near_atoms": 0.8, "largest_shares": {"N304": 0.4, "N5": 0.2, "N289": 0.09}}, {"eV": 2.7, "spin": "down", "filling": 0.0, "share_on_the_near_atoms": 0.83, "largest_shares": {"N297": 0.68}}], "included_correction_for_periodic_images_eV": 0.37, "near_atoms_angstrom": {"N5": [0.02, -0.01, 2.14], "N289": [-1.74, -1.02, -0.73], "N304": [-0.03, 2.05, -0.65], "N297": [1.82, -1.09, -0.68], "Ga288": [-0.01, 1.84, -2.49], "Ga32": [0.0, 1.8, 2.52], "Ga317": [-3.11, -0.02, -0.01], "Ga17": [-1.55, -0.9, 2.55], "Al273": [-1.6, -0.92, -2.51], "Ga25": [1.57, -0.91, 2.57], "Ga313": [-1.59, -2.71, 0.0], "Al308": [-1.56, 2.74, 0.0], "Ga281": [1.57, -0.91, -2.59], "Ga315": [1.55, 2.75, -0.01], "N261": [-0.04, -0.01, -3.17], "Ga318": [3.21, 0.04, 0.03], "Al305": [1.58, -2.81, 0.04]}}, "change of HSE06's formation energy in a cell of twice the area, eV": 0.04, "higher_forms_without_the_electronic_search": {"r²SCAN": [{"eV_higher": 0.06, "net_spin_moment_mu_B": 1}]}}, {"charge": "−3", "formation_energy_eV": {"HSE06": 13.11, "HISS": 14.54, "r²SCAN": 11.32}, "in_HSE06": {"net_spin_moment_mu_B": 0, "atoms": [{"atom": "N289", "bonds_angstrom": {"Al273": 1.788, "Ga317": 1.839, "Ga313": 1.841}, "bond_angles_degrees": [114.9, 115.6, 115.7], "iao_charge": -0.99, "iao_charge_in_the_clean_stack": -0.91}, {"atom": "N5", "bonds_angstrom": {"Ga17": 1.837, "Ga25": 1.838, "Ga32": 1.839}, "bond_angles_degrees": [117.0, 117.2, 117.7], "iao_charge": -0.92, "iao_charge_in_the_clean_stack": -0.86}, {"atom": "N297", "bonds_angstrom": {"Al305": 1.795, "Ga318": 1.845, "Ga281": 1.846}, "bond_angles_degrees": [112.0, 115.1, 118.3], "iao_charge": -0.99, "iao_charge_in_the_clean_stack": -0.91}, {"atom": "N304", "bonds_angstrom": {"Al308": 1.794, "Ga315": 1.846, "Ga288": 1.846}, "bond_angles_degrees": [112.0, 115.1, 118.2], "iao_charge": -0.99, "iao_charge_in_the_clean_stack": -0.91}], "distances_across_the_defect_angstrom": {"N289–N297": 3.53, "N289–N304": 3.54, "N5–N304": 3.54, "N5–N297": 3.54, "N289–N5": 3.59, "N297–N304": 3.62}, "largest_move_of_a_host_atom_angstrom": {"within 5 Å": 0.28, "beyond": 0.12}, "localised_orbitals": [{"eV": 0.96, "spin": "both", "filling": 1.0, "share_on_the_near_atoms": 0.72, "largest_shares": {"N5": 0.17, "N297": 0.16, "N304": 0.15, "N289": 0.14}}, {"eV": 1.67, "spin": "both", "filling": 1.0, "share_on_the_near_atoms": 0.79, "largest_shares": {"N5": 0.3, "N289": 0.21, "N297": 0.17}}, {"eV": 1.71, "spin": "both", "filling": 1.0, "share_on_the_near_atoms": 0.79, "largest_shares": {"N304": 0.39, "N5": 0.18, "N297": 0.1}}, {"eV": 1.81, "spin": "both", "filling": 1.0, "share_on_the_near_atoms": 0.79, "largest_shares": {"N289": 0.3, "N297": 0.25, "N304": 0.12}}], "included_correction_for_periodic_images_eV": 0.84, "near_atoms_angstrom": {"N289": [-1.76, -1.02, -0.73], "N304": [-0.04, 2.07, -0.65], "N297": [1.77, -1.07, -0.65], "N5": [0.0, 0.0, 2.23], "Ga288": [-0.01, 1.82, -2.48], "Ga281": [1.58, -0.92, -2.48], "Al273": [-1.58, -0.92, -2.51], "Ga32": [0.0, 1.81, 2.52], "Ga25": [1.57, -0.91, 2.52], "Ga317": [-3.12, -0.01, -0.01], "Ga17": [-1.56, -0.91, 2.55], "Ga313": [-1.57, -2.7, -0.01], "Ga318": [3.14, -0.02, -0.01], "Ga315": [1.56, 2.73, -0.01], "Al308": [-1.56, 2.76, 0.0], "Al305": [1.6, -2.74, 0.0], "N261": [-0.03, -0.02, -3.17]}}, "change of HSE06's formation energy in a cell of twice the area, eV": 0.03}], "agreement_of_the_functionals": {"formation_energies_of_one_sign": "8 of 8"}, "run_times": ["r²SCAN relaxation in our DFT code, 38 runs (319 to 320 atoms): 90 to 1,317 s each on 16 vCPUs (AMD EPYC, AMD EPYC 9755, Intel Xeon, Intel Xeon 6975P-C, Intel Xeon Platinum 8124M, Intel Xeon Platinum 8375C).", "search of the defect's forms with the learned potential PET-MAD, 2 runs (319 atoms): 397 to 599 s each on 16 vCPUs (AMD EPYC).", "r²SCAN single point with a search for lower states in our DFT code, 12 runs (319 to 320 atoms): 120 to 1,421 s each on 32 vCPUs (AMD EPYC, AMD EPYC 9755, Intel Xeon).", "r²SCAN rough single points on the proposed forms in our DFT code, 4 runs (319 atoms): 242 to 482 s each on 16 vCPUs (Intel Xeon).", "r²SCAN relaxation in our DFT code, 30 runs (319 atoms): 169 to 1,288 s each on 32 vCPUs (AMD EPYC, AMD EPYC 9755, Intel Xeon).", "relaxations with a learned potential, and not DFT, 15 runs (319 atoms): 8 to 18 s each on one shared H100.", "HSE06 relaxation in our DFT code, 12 runs (319 to 320 atoms): 226 to 2,584 s each on 32 vCPUs (AMD EPYC, Intel Xeon).", "HSE06 single point with a search for lower states in our DFT code (320 atoms): 52 s on one H200.", "HSE06 single point with a search for lower states in our DFT code, 21 runs (319 atoms): 54 to 372 s each on one H100.", "HISS single point with a search for lower states in our DFT code, 8 runs (319 atoms): 69 to 277 s each on one H100.", "HISS single point with a search for lower states in our DFT code (320 atoms): 78 s on one H200.", "TASK single point with a search for lower states in our DFT code, 8 runs (319 atoms): 15 to 62 s each on one H100.", "TASK single point with a search for lower states in our DFT code (320 atoms): 158 s on 32 vCPUs (AMD EPYC).", "HSE06 relaxation in our DFT code (640 atoms): 900 s on 60 vCPUs (AMD EPYC).", "HSE06 relaxation in our DFT code, 8 runs (639 atoms): 53 to 172 s each on one H100."]}